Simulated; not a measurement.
{"film": "amorphous InGaZnO₄ of low density (5.53 g/cm³)", "defect": "one added H", "method": "Plane-wave PAW DFT in VASP 6.6.1, with the potentials In_d, Ga_d_GW, Zn, O and H, at 450 eV, in a periodic amorphous cell of about 72 metal atoms, made self-consistent at the one k-point (¼, ¼, ¼). Each run begins with a rough one in PBEsol, which in a charged cell gives a BRMIX warning, as it starts from neutral atoms. Every run is a single point at a structure that r²SCAN relaxed in our DFT code, in a cell that a learned potential had quenched. A defect's structure is a minimum from a search about one site. It needn't be the lowest there, nor its charge the stable one. The cell has one defect for about 100 O, and a uniform background cancels any charge. Its O are matched to the perfect film's by the least movement, which also names any vacant site, and a distance from the defect is from the nearest of that site and its H. r²SCAN and LAK are meta-GGAs, and HSE06 is a screened hybrid. A shift is a core electron's binding energy, as XPS sees it, less its element's mean in the perfect cell. An initial-state shift has no hole, and is that of the depth of r²SCAN's 1s level, for the metals too. A shift with the hole comes from the cost in total energy of taking an electron from one atom's O 1s, In 3d, Ga 2p or Zn 2p shell and out of the cell, while the valence electrons relax, without spin, and the atoms and the other core electrons are held. That cost less the 1s level's depth is set against its mean over eight O, or two atoms of that metal, drawn at random from the perfect cell, and the difference is added to the initial-state shift. A defect's cell is aligned with the perfect one on the levels of the half of the atoms that lie furthest from the defect. The atoms described are any hydroxyl's O, the nearest metal to any H on metal and, where electrons are trapped, the nearby metal or pair of metals whose spheres gain most s electrons in r²SCAN. Beside an H, those must also match the metals that hold the electrons in our DFT code. If that leaves no O or no metal, the most changed one is added, which is that within 4 Å whose 1s level the defect moves most, up or down. In, Ga and Zn count as bonded to O within 2.65, 2.35 and 2.5 Å, and to H within 2.45, 2.2 and 2.25, and H to O within 1.3.", "film's_making": "The film is modelled by 8 cubic, periodic and stoichiometric cells of 168 atoms, with no surface and no hydrogen of their own. A learned potential cooled each from a melt, at 10 K/ps from 1,900 to 700 K, in a swollen box that it then released, which left it less dense, with wider voids. r²SCAN relaxed the cells to zero pressure, though a cube keeps a shear stress of about 1 GPa, and aged them: it put a vacancy (neutral, and +2) or a proton at each O, or a hydride beside each metal atom, relaxed, undid that and relaxed again, and kept any form that was over 0.04 eV lower with no O–O or metal–metal bond. A wider search can still find lower ones. A sputtered or ALD film isn't made so, and its structure may differ.", "known_errors": "An initial-state shift can have the wrong sign beside a defect: in our first 450 or so defects, r²SCAN's hole added 0.4 to 1.0 eV at a hydroxyl, and took 0.3 to 1.0 eV from a metal with trapped electrons, 0.2 ± 0.1 from a hydride's metal and 0.1 ± 0.2 from an O beside a vacancy. Beside a charged defect that was alone, with no free carriers, the shifts would be roughly 0.2 eV higher for each positive charge and lower for each negative one, which can be 100% of them, and that isn't added. The few drawn atoms leave the zero of the shifts with a hole unsure by about 0.04 eV, or 8% of a shift of 0.5 eV. In five defects' cells, a cutoff of 600 eV or four k-points moved r²SCAN's shifts by at most 0.01 eV, or 2% of their mean size. Between gases, such shifts were within about 5% of those of PySCF with all electrons, though each metal had only two or three gases. No larger cell was tried, and no second code has repeated a film.", "lab_check": "Against hydroxyls' measured O 1s shifts in eight crystalline hydroxides and oxyhydroxides, r²SCAN's were 14% (0.16 eV) off on average, mostly too small, which passes our bar of 25%. LAK's and HSE06's were 12% off. In amorphous InGaZnO₄, ZnGa₂O₄ and ZnAl₂O₄, seven separations of O 1s from a metal's line, less the same in that metal's own oxide, were 92% (0.23 eV) off in r²SCAN, which misses that bar, though the sources themselves scatter by 0.1 to 0.3 eV. The shifts of metal–metal bonds in GaSe and InSe had the right sign and were 33% too small, but are too few for a test. No shift at a vacancy or a hydride was checked.", "series": "XPS shifts: added H atoms in amorphous InGaZnO₄ of low density (5.53 g/cm³)", "cell": {"name": "cell 2, site 166", "atoms_with_no_defect": "In24 Ga24 Zn24 O96", "side_Å": 12.94, "film's_density_g/cm³": 5.53}, "charge": "−1", "hydrogen_is": "H on metal", "atoms_within_4_Å_of_the_defect_or_described_below,_by_their_numbers_in_this_cell,_xyz_in_Å": "H 168: 0.00 0.00 0.00; Ga 46: 1.37 -0.25 0.82; Zn 61: -0.73 1.60 0.99; O 86: 1.17 1.80 1.17; O 73: 1.44 -1.98 -0.23; O 91: -1.94 -1.53 -0.60; Ga 38: -0.25 -2.40 -1.04; O 143: -1.98 1.64 -0.56; O 101: 1.21 -0.47 2.65; O 149: -1.99 0.51 2.17; O 104: 0.33 -1.46 -2.65; Zn 51: -2.66 -1.04 1.18; In 2: -2.66 0.10 -1.78; O 117: 3.21 -0.22 0.40; In 13: 1.10 0.40 -3.27; Zn 52: 3.00 -1.32 -1.22; O 166: -1.27 0.90 -3.16; In 0: -1.02 2.85 -2.07; O 127: -0.34 -3.64 0.57; Zn 70: 1.71 1.41 3.05; Ga 31: 1.65 3.39 0.20; O 158: 0.04 3.89 -0.53; O 133: 2.87 2.53 -0.92", "about_this_form": ["This form came from a search for H on metal, which usually isn't the lowest at this charge: in r²SCAN a hydroxyl beside a metal–metal bond is often lower."], "atoms": [{"line": "O 1s of atom 86", "is": "the most changed O within 4 Å", "neighbours_(and_how_many_O_each_metal_has)": "Zn at 1.91 Å (4 O), Ga at 1.92 Å (5 O), Zn at 2.00 Å (4 O), Ga at 2.09 Å (4 O)", "from_the_defect_Å": 2.44, "in_the_perfect_film": "Ga at 1.87 Å (4 O), Zn at 1.88 Å (4 O), Ga at 2.07 Å (5 O), Zn at 2.20 Å (4 O)", "moved_from_there_Å": 0.37, "initial-state_shift_in_r²SCAN_eV": -0.28, "of_which_the_change_from_the_perfect_film_eV": -0.78, "shift_with_the_hole_eV": {"r²SCAN": -0.3, "LAK": -0.33, "HSE06": -0.33}}, {"line": "Ga 2p of atom 46", "is": "the nearest metal to an H on metal", "neighbours": "O at 1.84, 1.89, 2.03 and 2.09 Å; H at 1.62 Å; nearest metal Zn at 2.80 Å", "from_the_defect_Å": 1.62, "in_the_perfect_film": "O at 1.80, 1.84, 1.87 and 1.88 Å; nearest metal Zn at 2.68 Å", "moved_from_there_Å": 0.31, "initial-state_shift_in_r²SCAN_eV": -0.16, "of_which_the_change_from_the_perfect_film_eV": -0.33, "shift_with_the_hole_eV": {"r²SCAN": -0.3, "LAK": -0.3, "HSE06": -0.33}}], "other_atoms_within_4_Å": {"columns": "the atom (and its neighbours), its distance from the defect in Å, its initial-state shift in r²SCAN, and the change in that from the perfect film, in eV", "rows": ["Zn 61 (4 O and 1 H, was 4 O) 2.02 0.10 -0.04", "O 73 (InGa2Zn) 2.46 0.02 -0.66", "O 91 (In2GaZn) 2.55 0.29 -0.03", "Ga 38 (5 O) 2.62 0.07 -0.01", "O 143 (In3Zn) 2.64 -0.01 0.02", "O 101 (Ga2Zn) 2.95 -0.65 -0.25", "O 149 (InGaZn2) 2.99 0.28 0.03", "O 104 (InGaZn) 3.05 -0.52 -0.08", "Zn 51 (4 O) 3.09 -0.01 -0.01", "In 2 (5 O) 3.20 -0.21 0.04", "O 117 (InGaZn2) 3.24 -0.09 -0.18", "In 13 (5 O) 3.47 0.13 0.01", "Zn 52 (4 O) 3.50 -0.05 -0.23", "O 166 (In3Ga) 3.52 -0.01 -0.01", "In 0 (6 O) 3.66 -0.01 0.01", "O 127 (In2Ga2) 3.70 -0.56 -0.23", "Zn 70 (4 O) 3.77 -0.49 -0.32", "Ga 31 (5 O) 3.78 -0.40 -0.25", "O 158 (InGaZn) 3.92 -0.20 -0.08", "O 133 (In2Ga) 3.93 -0.43 -0.14"]}, "initial-state_shifts_in_r²SCAN_of_the_cell's_96_O": {"mean_change_from_the_perfect_film_of_the_12_within_4_Å_eV": -0.2, "greatest_eV": {"here": 0.72, "at_the_same_sites_in_the_perfect_film": 0.8}, "number_over_+0.8_eV": {"here": 0, "at_the_same_sites_in_the_perfect_film": 1}}, "rough_addition_to_the_shifts_beside_the_defect_if_it_were_alone,_with_no_background_or_free_carriers,_as_a_point_charge_in_the_film's_calculated_static_permittivity_eV": -0.24, "mean_seconds_for_one_hole_on_16_vCPUs,_with_the_last_two_starting_from_r²SCAN's_orbitals": {"the start in PBEsol": 232, "r²SCAN": 472, "LAK": 418, "HSE06": 2477}, "run_times": ["r²SCAN ground state, with core levels and field gradients, in VASP, 2 runs (168 to 169 atoms): 904 to 1,280 s each on 16 vCPUs (AMD EPYC, Intel Xeon).", "single points with a core hole in r²SCAN, then LAK, then HSE06, in VASP, 2 runs (169 atoms): 3,432 to 3,768 s each on 16 vCPUs (AMD EPYC).", "LAK ground state, with core levels and field gradients, in VASP (169 atoms): 636 s on 16 vCPUs (Intel Xeon).", "HSE06 ground state, with core levels and field gradients, in VASP (169 atoms): 4,211 s on 16 vCPUs (AMD EPYC)."]}